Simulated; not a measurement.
{"formula": "InPS4", "space_group": "I-4", "property": "relaxed structure and ground state", "method": {"name": "AM05", "program": "VASP 6.6.1", "in_general": "The crystal is relaxed with density functional theory in VASP, a plane-wave PAW code, using AM05, a GGA functional, with spin. DFT starts from a learned potential's guess (PET-MAD or PET-OMat) where that lies near the starting structure, and from the starting structure too where the guess goes far. A few collinear magnetic orders are tried wherever a moment survives, and the relaxation keeps the starting symmetry unless such an order lowers it. All this is at 0 K, for perfectly ordered crystals, without zero-point energy, spin–orbit coupling, a Hubbard U or long-range dispersion forces. VASP gives the energies, forces and stresses, and our own optimiser moves the atoms and the cell, with the stress corrected for the finite cutoff."}, "structure": {"cell": {"a": 5.803, "c": 8.975}, "sites": [["In", "2a", 0, 0, 0], ["P", "2c", 0, 0.5, 0.25], ["S", "8g", 0.1971, 0.2718, 0.3692]], "relaxed_in": "AM05", "starting_structure": "a measured one from the Crystallography Open Database", "before_relaxation": {"space_group": "I-4", "cell": {"a": 5.623, "c": 9.058}, "sites": [["In", "2a", 0, 0, 0], ["P", "2c", 0, 0.5, 0.25], ["S", "8g", 0.1943, 0.2611, 0.3698]]}}, "values": {"volume_Å3_per_atom": 25.19, "density_g_per_cm3": 3.01, "band_gap_eV": 2.47, "least_direct_gap_eV": 2.54, "magnetic_order": "none"}, "measured": ["Measured at an unlisted temperature: a = 5.623 Å and c = 9.058 Å (Diehl and Carpentier, Acta Crystallographica B 34, 1097, 1978; COD 2106498). The relaxed volume is 5.5% larger. In the measured cell, the relaxed fractional coordinates put every atom within 0.07 Å of its measured place."], "notes_on_the_results": {"notes": ["Relaxed InPS₄: space group I-4, 6 atoms in the primitive cell, 25.19 Å³ per atom, 3.01 g/cm³", "Neighbours: In has 4 S at 2.49 Å [InS₄ tetrahedron, angles 103 to 124°]. P has 4 S at 2.05 Å. S has 1 P at 2.05 Å and 1 In at 2.49 Å (P–S–In 107°).", "Elemental S couldn't be calculated in AM05, so there is no formation energy.", "Magnetism: no moments survive from a start with parallel spins.", "Band gap (AM05): 2.47 eV, indirect, from the zone-boundary point k = (0.5, 0.5, 0) to Γ. The least direct gap is 2.54 eV, at the zone-boundary point k = (0.5, 0.5, 0). Here k is in the reciprocal axes of the conventional cell."]}, "run_times": {"this_calculation": ["VASP, AM05 single point, 2 runs (6 atoms): 18 s (32 k-points, spin-polarised, light settings) and 28 s (5×5×5 k-mesh) on 16 vCPUs (AMD EPYC).", "The learned potential PET-OMat, finite-difference Hessian to precondition DFT's relaxation (6 atoms): 12 s on 4 vCPUs (Intel Xeon).", "VASP, AM05 relaxation (6 atoms, 32 k-points, 3 steps): 60 s on 16 vCPUs (AMD EPYC).", "VASP, AM05 single point with band energies (6 atoms, 4×4×4 k-mesh, bands at 94 k-points): 54 s on 16 vCPUs (AMD EPYC).", "Together these used 43 vCPU-minutes."]}}